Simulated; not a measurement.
{"material": "amorphous Ge₈S₅₀Te₄₂", "nominal_atomic_percent": {"Ge": 8.0, "S": 50.0, "Te": 42.0}, "how_its_cells_were_made": "A learned potential (a NEP) cooled 6 melts of about 100 atoms (starting temperature 1200 K) at 0.7 K/ps, under 0.3 GPa, and another, PET-MAD, annealed them. VASP, in r²SCAN+rVV10 without spin, then relaxed each glass's atoms and volume at 0 K. The melts were cooled under a load, which was chosen to bring six trial glasses near their measured densities. So fast a quench leaves more disorder than a real glass has, and the composition may really crystallise or unmix.", "cells": 5, "density": {"method": "The volume that VASP's r²SCAN+rVV10 gave after the learned potential's quench.", "known_error": "It was about 4% under the measured density in 32 chalcogenide glasses and films.", "g_per_cm3": 4.1}, "thermal_conductivity": {"method": "Calculated by the harmonic theory of Allen and Feldman, in r²SCAN+rVV10 without spin, by our plane-wave PAW DFT code. That relaxed each cell's atoms again at its volume, to 0.003 eV/Å, and found its force constants by perturbation theory, at 300 eV and Γ. They were interpolated to 4×4×4 wavevectors. The long-ranged forces of the Born charges are left out in every cell, and the levels there are smeared by 0.05 eV. A mode's diffusivity sums its couplings to the others by the heat flux, and we gave that sum's delta function a Gaussian's standard deviation of 0.41 to 0.43 meV, which is four spacings of the lower half of the modes. The modes have Bose–Einstein statistics, and the structure is frozen at every temperature. Anharmonicity, the long free paths of sound waves, any electrons' heat and a film's interfaces are left out.", "known_error": "It usually reads low, and it failed its check on changes. For about 35 chalcogenide glasses and films at room temperature, it gave a median of about 0.75 of the measured value, and 0.6 to 1.15 for eight in ten. Most bulk selenides read about 0.7, as did Ge₂Sb₂Te₅, the best-measured film, while one laboratory's films and two Te-rich glasses mostly read high. It followed the changes among bulk Ge–Ga–Se glasses, but among like tellurides it did worse than assuming none. Other temperatures are unchecked, and many such glasses soften or crystallise below 600 K.", "numerical_tests": "In tests on about ten chalcogenide cells, another k-point moved the value at 300 K by up to 4%, and the recommended 500 eV by about 1% at most. Leaving out the Born charges' forces lowered it by 2 to 6%. VASP's force constants, with our own sum, gave 7% more in one cell. Twice the atoms moved GeSe₂'s by −1 ± 3%.", "cautions": ["Some of these results are doubtful; see the notes after them."], "at_300_k_w_per_m_k": 0.141, "its_standard_error_over_the_cells": 0.006, "by_cell_at_300_k_w_per_m_k": {"1": 0.126, "2": 0.149, "3": 0.152, "4": 0.128, "5": 0.148}, "thermal_diffusivity_at_300_k_mm2_per_s": 0.112, "by_temperature_w_per_m_k": {"100 K": 0.129, "150 K": 0.136, "200 K": 0.138, "250 K": 0.14, "300 K": 0.141, "400 K": 0.142, "500 K": 0.142, "600 K": 0.142}, "notes_on_the_results": {"cautions": ["In cells 1, 2 and 5, some interpolated modes away from Γ are imaginary, and are left out.", "Cell 1: Its response to a field was very uneven, or off by over 10% by the program's estimate, so it was run again without the field."]}}, "minimum_thermal_conductivity": {"method": "Cahill and Pohl's formula, for comparison, with the speeds of sound from Voigt's averages of VASP's r²SCAN+rVV10 elastic constants. For those a learned potential proposed how the ions follow a strain.", "known_error": "It reads high. For about 35 chalcogenides, the value at 300 K was a median 1.3 times the measured one, and 1.1 to 2.1 for eight in ten. Such cells' Young's moduli average about 14% under the measured ones, so the speeds are probably a little low.", "longitudinal_and_transverse_speeds_km_per_s": [2.3, 1.23], "at_300_k_w_per_m_k": 0.27, "at_high_temperature_w_per_m_k": 0.27}, "thermodynamics": {"method": "Our harmonic sums over the same r²SCAN+rVV10 modes of our DFT code, at constant volume.", "known_error": "They weren't checked against measurements. They leave out anharmonicity, expansion, the glass transition and the configurational entropy.", "heat_capacity_j_per_g_k": {"100 K": 0.217, "150 K": 0.259, "200 K": 0.283, "250 K": 0.298, "300 K": 0.306, "400 K": 0.316, "500 K": 0.321, "600 K": 0.324}, "vibrational_entropy_at_300_k_j_per_k_and_mole_of_atoms": 40.1, "zero_point_energy_mev_per_atom": 30.7}, "vibrations": {"method": "Our sums over the same harmonic r²SCAN+rVV10 modes and Allen–Feldman diffusivities of our DFT code, with the cells pooled. A participation ratio is 1 where all atoms share a mode's energy equally.", "known_error": "They weren't checked against measurements. In four cells of various glasses, VASP's wavenumbers agreed within about 5 cm⁻¹ (root mean square). So small a cell describes the lowest band poorly, and overstates a localised mode's participation ratio.", "columns": ["per cent of the modes", "their mean diffusivity in mm²/s", "per cent of the conductivity at 300 K", "their mean participation ratio at Γ"], "by_wavenumber_per_cm": {"0 to 50": [17.4, 0.293, 48.9, 0.35], "50 to 100": [23.6, 0.148, 33.4, 0.36], "100 to 150": [16.9, 0.073, 11.5, 0.27], "150 to 200": [13.3, 0.035, 4.3, 0.16], "200 to 250": [3.2, 0.01, 0.3, 0.06], "250 to 300": [5.6, 0.008, 0.4, 0.03], "300 to 350": [7.1, 0.009, 0.5, 0.05], "350 to 400": [7.1, 0.011, 0.6, 0.08], "400 to 450": [3.4, 0.006, 0.1, 0.05], "450 to 500": [2.1, 0.0, 0.0, 0.02], "500 to 550": [0.4, 0.0, 0.0, 0.02]}}, "notes_on_the_results": {"remarks": ["One melt gave no relaxation. The relaxation stalled."]}, "run_times": ["r²SCAN+rVV10 relaxation, perturbation theory with a field and Allen–Feldman sums in our DFT code (100 atoms): 704 s on 16 vCPUs (AMD EPYC).", "r²SCAN+rVV10 relaxation, perturbation theory and Allen–Feldman sums in our DFT code, 5 runs (100 atoms): 647 to 812 s each on 16 vCPUs (AMD EPYC)."]}